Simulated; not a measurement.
{"formula": "Ce2NpTaN6", "space_group": "P2_1/c", "property": "Mössbauer parameters", "of": {"nucleus": "237Np"}, "method": {"name": "r²SCAN", "program": "dft", "known_error": "In our tests its isomer shifts missed 6 measured ones by 6 mm/s on average, of a range of 92."}, "notes": ["The parameters are for atoms at rest. They are calculated with harder PAW data than usual. Velocities are for the γ ray of 59.54 keV. The coupling is eQVzz, for the ground level's tabulated quadrupole moment Q of +3886 mb (Stone, IAEA, INDC(NDS)-0833, 2021).", "The isomer shift is against NpAl₂, from the density at the nucleus by a straight line that is fitted to the measured shifts of 6 sites. So few sites, of which only one is in a metal, make the known error itself unsure. The one of Np(VI) was missed by 16 mm/s when it was left out of the fit. We haven't compared this nucleus's calculated couplings with measured ones.", "Spin–orbit coupling is left out, which can move the gradients at and beside Ce, Np and Ta. In our tests it moved some heavy elements' by next to nothing, and Bi's in Bi₂Se₃ by over half.", "The gradients are those of the magnetic state, whose order, uneven filling of the orbitals or slight distortion can give a site a gradient or an asymmetry that the structure's symmetry forbids.", "The remaining notes are on the crystal's structure and ground state.", "r²SCAN leaves the 4f electron of trivalent Ce at the Fermi level, which can make an insulator a metal. A partly filled 4f shell has several states in r²SCAN, and a calculation can end in one that is up to 0.1 eV per atom above the lowest.", "A partly filled 5f shell has several states in r²SCAN, and a calculation can end in one that is up to 0.1 eV per atom above the lowest, with another gap and another ranking of the magnetic orders. In our tests, r²SCAN's volumes for metals with moments on uranium, plutonium or americium ran from 6% too small to 15% too large.", "The ground state's moments on neptunium are the spins alone, without the orbital moments that spin–orbit coupling brings. The real moments on neptunium, and their order, may be quite different, and in many such metals they vanish.", "DFT can miss strong correlation in the 5f bands of neptunium, so the real states at the Fermi level may be quite different.", "r²SCAN can give a metal moments that are too large, or that the real one lacks, and can choose the wrong order."], "structure": {"cell": {"a": 5.724, "b": 5.791, "c": 9.953, "beta": 125.04}, "sites": [["Ce", "4e", 0.2581, 0.0429, 0.7495], ["Np", "2a", 0, 0, 0], ["Ta", "2d", 0.5, 0, 0.5], ["N", "4e", 0.1509, 0.0296, 0.255], ["N", "4e", 0.2645, 0.6996, 0.0553], ["N", "4e", 0.3526, 0.2032, 0.0535]], "relaxed_in": "r²SCAN", "starting_structure": "a calculated one from the Alexandria database"}, "values": {"sites": {"Np": {"isomer_shift_mm_per_s": -56, "quadrupole_coupling_mm_per_s": null}}}, "ground_state": {"method": "r²SCAN", "program": "dft", "energy_above_hull_meV_per_atom": 32, "magnetic_order": "ferromagnetic"}, "notes_on_the_results": {"notes": ["At Np the calculation gives a quadrupole coupling eQVzz of +28.09 mm/s, from Vzz = +14.4 at 36° to its shortest bond (to N) and η = 0.20, with Vzz in 10²¹ V/m².", "No quadrupole coupling is given as a value, since the f shell may be partly filled, and this calculation can't be relied on for which of its orbitals are filled.", "No hyperfine field is given, since at Np it usually comes mostly from the 5f electrons' orbital moment, which needs spin–orbit coupling."]}, "run_times": {"this_property": ["r²SCAN single point with electric field gradients, 2 runs (20 atoms, spin-polarised, 800 eV cutoff): 9.6 min (350 k-points) and 22 min (672 k-points) on 16 vCPUs (Intel Xeon)."]}}